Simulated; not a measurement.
{"formula": "ErZnTl", "space_group": "P6_3/mmc", "property": "relaxed structure and formation energy", "method": {"name": "r²SCAN", "program": "our DFT code", "known_error": "On compounds of trivalent lanthanides with 4f in the core in our tests, it missed measured volumes by 1.5% and five formation enthalpies by 0.1 eV per atom on average. Its competing phases and elements may have used one too. Put on one zero, their energies agreed within 0.13 meV per atom in nine of ten, but about one magnetic run in fifty ended in another state."}, "notes": ["A learned potential took the relaxation's first steps, and DFT finished it. No distortion of lower symmetry was looked for, except any that an order of spins or orbitals brings, so the crystal may be unstable against one.", "The values with spin–orbit coupling rest on a further run, with no atom moved. All the others leave it out. In our tests on six compounds, our DFT code and VASP differed by 0.01 eV per atom on average in the coupling's effect on the formation energy. The coupling's change in the states at the Fermi level is from a coarse mesh of k-points, which in our tests left it up to 0.06 per eV per atom off.", "The hull is built from a list of measured and predicted phases of these elements, in the same method. Most of those were relaxed by a learned potential and then loosely by DFT, which in a few left the potential's cell as it was.", "The states at the Fermi level are averaged over about 0.1 eV.", "A real form can lie above another if it is made at high pressure or temperature. DFT can also misrank two forms, as r²SCAN puts rutile above anatase, and hcp Co above bcc.", "Er is calculated as trivalent, with its 4f electrons held in the core, so their moment and levels are left out. Its PAW file is pslibrary's, regenerated with an added f projector that was set by agreement with VASP.", "Holding 4f in the core leaves false steps in formation energy from one lanthanide to the next. The energy above the hull mostly cancels these steps. A frozen 4f shell overstates the lanthanides' contraction. In our r²SCAN tests against measured cells, insulators' volumes were typically 2% too large with Pr or Nd and 1 to 2% too small with Dy to Tm, against 0.5% too large with Y, La or Lu.", "Its values with spin–orbit coupling are our DFT code's without it, plus the changes that VASP finds in r²SCAN, since our DFT code can't add it with our PAW files that hold 4f electrons in the core."], "structure": {"cell": {"a": 4.612, "c": 7.232}, "sites": [["Er", "2a", 0, 0, 0], ["Zn", "2c", "1/3", "2/3", 0.25], ["Tl", "2d", "1/3", "2/3", 0.75]], "relaxed_in": "r²SCAN", "before_relaxation": {"source": "a calculated one from the Materials Project", "space_group": "P6_3/mmc", "cell": {"a": 4.708, "c": 7.164}, "sites": [["Er", "2a", 0, 0, 0], ["Zn", "2c", "1/3", "2/3", 0.25], ["Tl", "2d", "1/3", "2/3", 0.75]]}}, "values": {"formation_energy_eV_per_atom": -0.367, "energy_above_hull_meV_per_atom": 60, "band_gap_eV": 0.0, "states_at_fermi_level_per_eV_per_atom": 0.48, "unenhanced_sommerfeld_coefficient_mJ_per_K2_per_mol_of_atoms": 1.13, "density_g_per_cm3": 10.9, "volume_Å3_per_atom": 22.2, "magnetic_order_without_4f_moments": "none", "formation_energy_with_spin_orbit_eV_per_atom": -0.396, "band_gap_with_spin_orbit_eV": 0.0, "states_at_fermi_level_with_spin_orbit_per_eV_per_atom": 0.47, "dimensions_of_bonding": 3, "is_polar": false, "nearest_neighbours_Å": {"Zn–Tl": 2.66, "Er–Tl": 3.22}, "neighbours": {"Er": "6 Tl at 3.22 Å, 6 Zn at 3.22 Å and 2 Er at 3.62 Å", "Zn": "3 Tl at 2.66 Å and 6 Er at 3.22 Å", "Tl": "3 Zn at 2.66 Å and 6 Er at 3.22 Å"}, "lowest_mixture_of_other_formulas": [{"formula": "Er3Tl5", "space_group": "Pnma", "share_of_atoms": 0.533, "formation_energy_eV_per_atom": -0.364, "structure_is_by_analogy": true}, {"formula": "ErZn3", "space_group": "Pnma", "share_of_atoms": 0.267, "formation_energy_eV_per_atom": -0.408, "structure_is_from": "the Materials Project"}, {"formula": "ErZn2", "space_group": "Imma", "share_of_atoms": 0.2, "formation_energy_eV_per_atom": -0.455, "structure_is_from": "the Materials Project"}], "energy_above_that_mixture_meV_per_atom": 27}, "notes_on_the_results": {"notes": ["The formation energy is relative to hcp Er (taken without spin, though weak 5d moments would lower it by about 20 meV per atom), hcp Zn and hcp Tl.", "The crystal lies 60 meV per atom above another structure of this formula, one built by analogy with a form of ErZnGa, in space group P6_3mc. That structure has a formation energy of −0.427 eV per atom and 22.2 Å³ per atom, and is listed with 6 atoms in its primitive cell. On its own mesh of k-points, that structure's gap is zero in r²SCAN.", "The relaxed crystal is itself among the listed phases, one from the Materials Project, and the Materials Project or the COD lists a sample in its space group.", "No lower state came from starting with parallel or opposed spins."]}, "run_times": {"relaxation_and_ground_state": ["Our DFT code, r²SCAN single point, 10 runs: from 6 s (6 atoms, 384 k-points, light settings) to 19 s (12 atoms, 192 k-points, spin-polarised, light settings) on 4 vCPUs (AMD EPYC), summing to 2.0 min.", "Our DFT code, r²SCAN single point, 3 runs (12 atoms, spin-polarised, light settings): from 8 s (160 k-points) to 13 s (256 k-points) on 16 vCPUs (AMD EPYC), summing to 29 s.", "Our DFT code, r²SCAN relaxation (6 atoms, 384 k-points, 5 steps): 20 s on 4 vCPUs (AMD EPYC).", "Our DFT code, r²SCAN single point with band energies (6 atoms, 486 k-points, bands at 138 k-points): 22 s on 4 vCPUs (AMD EPYC)."]}}